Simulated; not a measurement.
{"formula": "Zn3GaAlSe6", "space_group": "R3", "property": "point defect", "of": {"defect": "Si on Al's site"}, "method": {"name": "HSE06 supercell at one k-point, with the atoms held where r²SCAN left them after a search in PBEsol, and corrected for its size", "program": "VASP 6.6.1, with our DFT code for the band gap and the permittivities, and pydefect 0.10.1 for the correction"}, "notes": ["Charges from +1 to −1 were calculated, in a supercell of 55 atoms whose images lie 10.2 Å apart. There, at one mean-value k-point, away from Γ, VASP relaxed eleven defect structures with PBEsol, and then, with r²SCAN, the best at each charge that the defect held. A relaxation stops, often at its first step in the second functional, once it is predicted to gain under 4 meV more in the first or 8 meV in the second, and that gain is counted. One that runs out of steps may have up to 50 meV left. The size correction (after Kumagai and Oba) uses a static permittivity of 9.0 to 9.7 by axis.", "Only the nearest neighbours are listed, so longer bonds may be left out.", "The remaining notes are on the crystal's structure and ground state.", "The gap in r²SCAN is typically 20 to 30% too narrow, by our tests."], "caution": "Some of these results are doubtful; see the notes after them.", "values": {"host_band_gap_eV": 2.58, "stable_charges": null, "transition_levels": [{"charges": "+1/-1", "above_valence_band_eV": null, "below_conduction_band_eV": null}]}, "structure": {"cell": {"a": 6.867, "c": 19.354}, "sites": [["Zn", "9b", 0.0057, 0.3154, 0], ["Ga", "3a", 0, 0, 0.1647], ["Al", "3a", 0, 0, 0.5006], ["Se", "3a", 0, 0, 0.2907], ["Se", "3a", 0, 0, 0.6261], ["Se", "3a", 0, 0, 0.9478], ["Se", "9b", 0.0005, 0.3363, 0.127]], "relaxed_in": "r²SCAN", "starting_structure": "a calculated one, made by putting other elements into a structure from the Materials Project or the Crystallography Open Database and relaxing it with the learned potential PET-OMat"}, "ground_state": {"method": "r²SCAN", "program": "our DFT code", "energy_above_hull_meV_per_atom": 22, "magnetic_order": "none"}, "notes_on_the_results": {"notes": ["VASP then ran HSE06 on four of the defect's structures and on the perfect cell, with the atoms held. Those are the states that were stable in r²SCAN or might become so, and the hybrid hasn't tested any other charge. The valence-band top is the perfect cell's highest level, moved by r²SCAN's step from its k-point to the true top, and the gap of 2.6 eV is HSE06's by our DFT code.", "As the Fermi level rises through the gap, the defect's charge seems to go from +1 to −1. (+1/−1) isn't settled: at a charge of 0, the study in r²SCAN, with self-interaction taken out, traps its electron, and the hybrid binds it less than that study does, and by under 0.6 eV if at all, on a structure from that study. Whatever that state's energy, the charges +1 and −1 cross 2.29 eV above the valence-band top and 0.29 eV below the conduction-band bottom, so the donor level is at least that deep. The charge of −1 may not be stable at all, since the state at a charge of 0 may lie lower.", "Counting from the valence-band top, the study from r²SCAN's energies, in the same gap, has (+1/0) at 2.05 eV; (0/−1) unsettled at 2.35 eV. That study's energy at a charge of 0 isn't plain r²SCAN's, whose self-interaction tends to spread a carrier. The trapped electron's energy is taken from its orbital, as calculated in the same structure without that carrier. Not all of that study's levels are settled.", "At a charge of +1, it has 4 Se at 2.30 to 2.33 Å, where Al had 4 Se at 2.41 Å. At a charge of −1, it has 4 Se at 2.51 to 2.86 Å, where Al had 4 Se at 2.41 Å.", "With self-interaction taken out, the study in r²SCAN traps an electron 0.53 eV from the conduction-band bottom, at a charge of 0. Methods can differ by half an eV or more on such a carrier, even on one structure.", "These further numbers aren't settled. A state at a charge of 0 isn't counted, since a carrier is bound less than in r²SCAN with its self-interaction taken out. If it is counted, then by HSE06's own states, at +1, 0 and −1, the metastable (+1/0) lies 0.22 eV below the conduction-band bottom.", "HSE06 often makes so wide a gap too narrow, by a few tenths of an eV or, in the widest, by over 2 eV, so levels may lie further from one edge or both than is given, and one just inside the true gap may be missed."], "on_the_method": {"known_error": "Twenty donors' levels were 0.13 eV from measured ones on average, but the eight deeper than 0.1 eV were 0.3 off and the worst 1.2."}}, "run_times": {"this_property": ["Our DFT code, r²SCAN single point (11 atoms, 50 k-points): 6 s on 4 vCPUs (AMD EPYC).", "Our DFT code, HSE06 single point with band energies (11 atoms, 50 k-points, bands at 2 k-points): 2.1 min on 16 vCPUs (Intel Xeon).", "Our DFT code, r²SCAN single point with band energies (11 atoms, 81 k-points, bands at 4 k-points): 8 s on 4 vCPUs (AMD EPYC).", "Our DFT code, r²SCAN DFPT Γ-point phonons, permittivity and Born charges with their ground state (11 atoms, 4×4×4 k-mesh, further k-points of its own for the field's response): 84 s on 16 vCPUs (AMD EPYC).", "pydefect, finite-size charge corrections, 18 runs: 2 to 3 s each on 4 vCPUs, summing to 39 s.", "Its runs, timed or not, include those on the perfect crystal, and the semilocal search for the defect's structures."]}}